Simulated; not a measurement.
{"material": "amorphous Ti₁O₁.₇₁N₀.₁₉ on InGaP₂", "family": "amorphous insulators on silicon, germanium and other cubic channels", "design": {"channel": "InGaP2", "host": "Ti", "guest": "Ti", "share": 0.5, "nitrogen": 0.1}, "what": "one periodic stack of amorphous Ti₁O₁.₇₁N₀.₁₉ and InGaP₂(001), with two interfaces", "formula": "Ga24In24Ti46N10O89P40", "method": "A stack is periodic, with two abrupt interfaces on InGaP₂(001), and has no native oxide, interlayer, hydrogen or fixed charge. Both of the channel's faces end in Ga and In. The insulator has just enough extra anions to take the electrons of the faces' cut bonds. The channel is an unstrained, ordered cell of eight atoms, and not a random alloy. The insulator was melted and quenched between the faces by the learned potential PET-MAD, with every mass set to 25 u, under restraints that keep the channel whole, its back bonds free of anions, the anions apart and the film unpolarised. Then r²SCAN relaxed it for up to about eight steps at one k-point, with the channel's inner planes held, and lined up the two sides by the potentials at their atoms. The insulator's edges are medians over 6 cells of the glass alone, which PET-MAD quenched and r²SCAN relaxed. They are from PBE0 with 1/ε∞ of exact exchange, in one snapshot of PET-MAD's zero-point and 300 K vibrations. The channel's edges are HSE06's at r²SCAN's lattice, with the valence edge raised as spin–orbit coupling raises r²SCAN's. The code is our DFT code, but for the channel's lattice and spin–orbit shift and the glass's ε∞, which are VASP's.", "check_against_measurements": {"summary": "This method failed its check, against internal photoemission from one group on 12 channels and photoemission from seven groups on silicon. Between channels, a change in the insulator's conduction edge over the channel's valence edge was 0.68 eV off (root mean square), where 0.5 was allowed and predicting no change gives 0.70. A change of insulator was 0.69 eV off for electrons, against 0.64, and 0.87 for holes, against 0.92. Without silica, both were about twice as far off as predicting no change. Against internal photoemission, the conduction edges of insulators other than silica lay 0.5 eV too low on silicon, on average, and 0.5 eV too high on germanium. Barriers for holes were 0.7 eV too high on average, and Al₂O₃'s and HfO₂'s on silicon 0.9 to 2.3 eV too high. Nine of the alloy channels weren't compared, SiGe among them. The channel's gap, which the barrier for electrons subtracts, is unchecked, as are the density, the permittivity and the bonds.", "properties": {}}, "caveats": ["The potential feels no long-range field, and it sets where the ions near the interface end up, and so the interface's dipole. Melting eight pairs again in r²SCAN moved their mean barriers by up to 0.7 eV, and the standard errors leave that out.", "A stack has a gap if r²SCAN gives it over 0.3 eV at its one k-point. The others are averaged in, and the mean is unsound if they are the majority.", "By our own rule, a cell is partly crystallised if its cations' strongest Bragg peak is over half a perfect crystal's. Glassy ones have 0.15 to 0.4 of it, and some lie between.", "The hybrid's gaps of these glasses can miss those of real films by about 2 eV either way. Silica's is 9.9 eV against a measured 8.9 (Afanas'ev and Stesmans, 2000)."], "this_stack": {"electron_barrier_ev": 0.622, "hole_barrier_ev": 1.548, "r2scan_gap_at_one_k_point_ev": 1.801}, "mean_of_all_stacks": {"electron_barrier_ev": 0.315, "hole_barrier_ev": 1.855, "percent_with_a_gap": 100.0}, "partly_crystallised": false, "strongest_bragg_peak_of_the_cations": 0.227, "mean_atom_of_the_channel_faces": {"bonds_to_insulator_anions": 2.062, "bonds_to_insulator_cations": 0.375, "bonds_along_the_face": 0.0, "share_with_under_four_bonds": 0.0}, "largest_force_left_ev_angstrom": 0.112, "quench_ps": 14.1, "structure_from_learned_potential": {"lattice_angstrom": [[11.355, 0.0, 0.0], [0.0, 11.355, 0.0], [0.0, 0.0, 30.863]], "sites_fractional": [["Ga", 0.9975, 0.0024, 0.4558], ["In", 0.2884, 0.3021, 0.461], ["Ga", 0.0171, 0.5204, 0.453], ["In", 0.2703, 0.7614, 0.4585], ["Ga", 0.5007, 0.9925, 0.4591], ["In", 0.7031, 0.212, 0.4709], ["Ga", 0.5216, 0.5075, 0.4664], ["In", 0.7612, 0.7599, 0.4652], ["P", 0.1199, 0.3762, 0.4138], ["P", 0.389, 0.1349, 0.4178], ["P", 0.12, 0.8761, 0.4141], ["P", 0.4018, 0.6284, 0.4155], ["P", 0.6157, 0.367, 0.4177], ["P", 0.8745, 0.1345, 0.4185], ["P", 0.6203, 0.8723, 0.4143], ["P", 0.8875, 0.6389, 0.4129], ["Ga", 0.998, 0.2502, 0.3698], ["In", 0.2546, 0.0076, 0.3696], ["Ga", 0.0045, 0.7559, 0.367], ["In", 0.2571, 0.5072, 0.369], ["Ga", 0.5024, 0.2525, 0.3686], ["In", 0.7528, 0.0034, 0.369], ["Ga", 0.504, 0.7523, 0.3676], ["In", 0.7496, 0.4982, 0.3707], ["P", 0.1144, 0.125, 0.3219], ["P", 0.3856, 0.375, 0.3219], ["P", 0.1144, 0.625, 0.3219], ["P", 0.3856, 0.875, 0.3219], ["P", 0.6144, 0.125, 0.3219], ["P", 0.8856, 0.375, 0.3219], ["P", 0.6144, 0.625, 0.3219], ["P", 0.8856, 0.875, 0.3219], ["Ga", 0.0, 0.0, 0.2759], ["In", 0.25, 0.25, 0.2759], ["Ga", 0.0, 0.5, 0.2759], ["In", 0.25, 0.75, 0.2759], ["Ga", 0.5, 0.0, 0.2759], ["In", 0.75, 0.25, 0.2759], ["Ga", 0.5, 0.5, 0.2759], ["In", 0.75, 0.75, 0.2759], ["P", 0.1144, 0.375, 0.2299], ["P", 0.3856, 0.125, 0.2299], ["P", 0.1144, 0.875, 0.2299], ["P", 0.3856, 0.625, 0.2299], ["P", 0.6144, 0.375, 0.2299], ["P", 0.8856, 0.125, 0.2299], ["P", 0.6144, 0.875, 0.2299], ["P", 0.8856, 0.625, 0.2299], ["Ga", 0.0, 0.25, 0.184], ["In", 0.25, 0.0, 0.184], ["Ga", 0.0, 0.75, 0.184], ["In", 0.25, 0.5, 0.184], ["Ga", 0.5, 0.25, 0.184], ["In", 0.75, 0.0, 0.184], ["Ga", 0.5, 0.75, 0.184], ["In", 0.75, 0.5, 0.184], ["P", 0.1144, 0.125, 0.138], ["P", 0.3856, 0.375, 0.138], ["P", 0.1144, 0.625, 0.138], ["P", 0.3856, 0.875, 0.138], ["P", 0.6144, 0.125, 0.138], ["P", 0.8856, 0.375, 0.138], ["P", 0.6144, 0.625, 0.138], ["P", 0.8856, 0.875, 0.138], ["Ga", 0.9983, 0.9986, 0.0916], ["In", 0.2545, 0.2466, 0.0923], ["Ga", 0.0083, 0.4903, 0.0919], ["In", 0.2539, 0.743, 0.0916], ["Ga", 0.5045, 0.9976, 0.0933], ["In", 0.7572, 0.243, 0.091], ["Ga", 0.4986, 0.501, 0.0924], ["In", 0.754, 0.7467, 0.0919], ["P", 0.1169, 0.3606, 0.0443], ["P", 0.3978, 0.124, 0.0456], ["P", 0.1127, 0.8668, 0.0479], ["P", 0.3836, 0.6175, 0.043], ["P", 0.6153, 0.3721, 0.0485], ["P", 0.8862, 0.1172, 0.0421], ["P", 0.617, 0.876, 0.0483], ["P", 0.894, 0.6155, 0.0466], ["Ga", 0.0281, 0.2114, 0.9964], ["In", 0.2485, 0.0021, 0.0092], ["Ga", 0.9776, 0.7633, 0.0024], ["In", 0.2627, 0.4712, 0.9983], ["Ga", 0.4941, 0.2656, 0.0006], ["In", 0.753, 0.9828, 0.9968], ["Ga", 0.5168, 0.7408, 0.0041], ["In", 0.7446, 0.5034, 0.0051], ["Ti", 0.9346, 0.3945, 0.8278], ["O", 0.6314, 0.6423, 0.982], ["O", 0.5623, 0.2544, 0.9461], ["O", 0.6927, 0.8125, 0.5267], ["O", 0.2434, 0.7665, 0.528], ["Ti", 0.1415, 0.6461, 0.5383], ["O", 0.5675, 0.2156, 0.6943], ["O", 0.5529, 0.4078, 0.7696], ["Ti", 0.215, 0.778, 0.6406], ["O", 0.2714, 0.9317, 0.949], ["Ti", 0.6089, 0.4502, 0.7095], ["O", 0.3886, 0.3936, 0.6125], ["Ti", 0.6974, 0.7369, 0.761], ["O", 0.0958, 0.3767, 0.8553], ["O", 0.9253, 0.7692, 0.8508], ["O", 0.4434, 0.0934, 0.8902], ["O", 0.1107, 0.5343, 0.6923], ["O", 0.9177, 0.253, 0.8588], ["O", 0.4606, 0.2698, 0.5454], ["O", 0.2348, 0.2769, 0.5275], ["Ti", 0.7783, 0.4739, 0.5209], ["Ti", 0.4647, 0.3671, 0.912], ["Ti", 0.0064, 0.0677, 0.755], ["Ti", 0.6324, 0.3222, 0.8115], ["O", 0.838, 0.64, 0.653], ["O", 0.9919, 0.4721, 0.6106], ["O", 0.4726, 0.9884, 0.8115], ["O", 0.9653, 0.1131, 0.633], ["O", 0.6323, 0.109, 0.5925], ["O", 0.3919, 0.8931, 0.4864], ["O", 0.8661, 0.168, 0.7474], ["O", 0.4724, 0.8094, 0.9535], ["O", 0.8959, 0.8185, 0.6042], ["O", 0.9502, 0.9897, 0.7049], ["O", 0.2643, 0.7001, 0.93], ["Ti", 0.4688, 0.1302, 0.5651], ["O", 0.1552, 0.1421, 0.8843], ["O", 0.5063, 0.5949, 0.5781], ["Ti", 0.2166, 0.2265, 0.7581], ["O", 0.9875, 0.2816, 0.9461], ["Ti", 0.9446, 0.889, 0.5504], ["O", 0.704, 0.009, 0.7464], ["O", 0.7545, 0.3406, 0.7185], ["O", 0.78, 0.3764, 0.8094], ["N", 0.7389, 0.0766, 0.6685], ["O", 0.0617, 0.6837, 0.7712], ["Ti", 0.1541, 0.0052, 0.9141], ["O", 0.6485, 0.5939, 0.8568], ["N", 0.3348, 0.8261, 0.6048], ["O", 0.2143, 0.5171, 0.5664], ["O", 0.2806, 0.791, 0.6938], ["Ti", 0.9216, 0.3212, 0.7334], ["O", 0.2055, 0.1289, 0.6396], ["O", 0.1354, 0.6039, 0.4815], ["O", 0.2965, 0.6003, 0.6461], ["O", 0.0188, 0.9332, 0.9063], ["O", 0.8197, 0.0087, 0.5652], ["Ti", 0.5692, 0.1015, 0.6516], ["O", 0.1865, 0.5826, 0.8568], ["O", 0.5096, 0.958, 0.6631], ["O", 0.781, 0.5857, 0.5697], ["N", 0.6036, 0.0685, 0.501], ["Ti", 0.8123, 0.1203, 0.6137], ["N", 0.238, 0.3932, 0.7788], ["O", 0.0971, 0.1048, 0.4865], ["O", 0.6576, 0.0426, 0.9456], ["O", 0.9863, 0.3076, 0.6833], ["O", 0.043, 0.2307, 0.5688], ["Ti", 0.6611, 0.9711, 0.5454], ["Ti", 0.3521, 0.9003, 0.5484], ["Ti", 0.3626, 0.6535, 0.6999], ["O", 0.0951, 0.6732, 0.6138], ["O", 0.6792, 0.8512, 0.8049], ["Ti", 0.6315, 0.0041, 0.8059], ["O", 0.1592, 0.4886, 0.9443], ["N", 0.6519, 0.5801, 0.4984], ["O", 0.3031, 0.2597, 0.7066], ["Ti", 0.4624, 0.5256, 0.6314], ["Ti", 0.6423, 0.6653, 0.5556], ["N", 0.3861, 0.445, 0.4939], ["Ti", 0.086, 0.0421, 0.6651], ["Ti", 0.5967, 0.1287, 0.904], ["O", 0.3109, 0.0605, 0.5508], ["O", 0.0156, 0.946, 0.7925], ["O", 0.3278, 0.3554, 0.8821], ["O", 0.0707, 0.9759, 0.5569], ["Ti", 0.2991, 0.2542, 0.6488], ["O", 0.2902, 0.1507, 0.8012], ["O", 0.7739, 0.711, 0.907], ["O", 0.678, 0.0651, 0.8568], ["O", 0.4408, 0.7537, 0.8656], ["Ti", 0.3828, 0.468, 0.7611], ["Ti", 0.9886, 0.3054, 0.618], ["O", 0.8298, 0.278, 0.6099], ["O", 0.1699, 0.3513, 0.6327], ["Ti", 0.4925, 0.8366, 0.6248], ["Ti", 0.9598, 0.7912, 0.7908], ["Ti", 0.1443, 0.5108, 0.6319], ["O", 0.4978, 0.6963, 0.6638], ["O", 0.6888, 0.8036, 0.6994], ["Ti", 0.5033, 0.6418, 0.8323], ["N", 0.291, 0.6026, 0.7512], ["O", 0.9876, 0.4429, 0.7701], ["Ti", 0.2484, 0.4405, 0.8414], ["Ti", 0.3601, 0.8176, 0.9137], ["O", 0.7436, 0.4776, 0.9386], ["O", 0.9052, 0.8994, 0.4903], ["O", 0.9117, 0.522, 0.8628], ["O", 0.6333, 0.1816, 0.7827], ["Ti", 0.6528, 0.5929, 0.9232], ["O", 0.056, 0.2277, 0.7718], ["O", 0.9894, 0.7133, 0.5428], ["O", 0.8519, 0.8261, 0.748], ["N", 0.4475, 0.4891, 0.701], ["O", 0.1121, 0.8996, 0.6458], ["Ti", 0.7052, 0.1786, 0.7247], ["O", 0.4299, 0.1645, 0.623], ["O", 0.8091, 0.6524, 0.7918], ["O", 0.1458, 0.0806, 0.7232], ["O", 0.1253, 0.0956, 0.9728], ["O", 0.6789, 0.5901, 0.7212], ["N", 0.8674, 0.8564, 0.9731], ["O", 0.3852, 0.3583, 0.9715], ["Ti", 0.1303, 0.547, 0.7497], ["Ti", 0.9128, 0.8093, 0.9189], ["O", 0.5717, 0.3001, 0.8665], ["Ti", 0.1413, 0.6133, 0.9127], ["O", 0.5426, 0.6872, 0.7786], ["Ti", 0.1412, 0.1304, 0.5406], ["Ti", 0.9238, 0.6658, 0.6027], ["Ti", 0.0449, 0.2583, 0.8923], ["O", 0.4033, 0.5138, 0.8229], ["O", 0.0178, 0.6998, 0.943], ["Ti", 0.6853, 0.6645, 0.6624], ["Ti", 0.3348, 0.3951, 0.5467], ["Ti", 0.7896, 0.936, 0.7054], ["O", 0.624, 0.5016, 0.6486], ["O", 0.5035, 0.5177, 0.9157], ["O", 0.7266, 0.3286, 0.5212], ["N", 0.5077, 0.9282, 0.5679], ["O", 0.9181, 0.4731, 0.4961], ["O", 0.6471, 0.7587, 0.6108], ["Ti", 0.3549, 0.0504, 0.843], ["O", 0.2679, 0.9348, 0.8704], ["Ti", 0.8145, 0.6432, 0.8511]]}, "structure_after_r2scan": {"lattice_angstrom": [[11.355, 0.0, 0.0], [0.0, 11.355, 0.0], [0.0, 0.0, 30.863]], "sites_fractional": [["Ga", 0.996, 0.0051, 0.4553], ["In", 0.2823, 0.2982, 0.4611], ["Ga", 0.0101, 0.5202, 0.4514], ["In", 0.2635, 0.7608, 0.4569], ["Ga", 0.4948, 0.9921, 0.4575], ["In", 0.6989, 0.2104, 0.4692], ["Ga", 0.5125, 0.5065, 0.4642], ["In", 0.7341, 0.739, 0.463], ["P", 0.1153, 0.3739, 0.4139], ["P", 0.3859, 0.1364, 0.4168], ["P", 0.1153, 0.8761, 0.4132], ["P", 0.3966, 0.629, 0.4143], ["P", 0.6113, 0.3662, 0.4165], ["P", 0.872, 0.1359, 0.4179], ["P", 0.6135, 0.8701, 0.4129], ["P", 0.8828, 0.6409, 0.4119], ["Ga", 0.9965, 0.2491, 0.3692], ["In", 0.2527, 0.0059, 0.3697], ["Ga", 0.0025, 0.7552, 0.3664], ["In", 0.2535, 0.5038, 0.3693], ["Ga", 0.5005, 0.2514, 0.3677], ["In", 0.7516, 0.0013, 0.3694], ["Ga", 0.5005, 0.7505, 0.3664], ["In", 0.7487, 0.4967, 0.3706], ["P", 0.1144, 0.125, 0.3219], ["P", 0.3856, 0.375, 0.3219], ["P", 0.1144, 0.625, 0.3219], ["P", 0.3856, 0.875, 0.3219], ["P", 0.6144, 0.125, 0.3219], ["P", 0.8856, 0.375, 0.3219], ["P", 0.6144, 0.625, 0.3219], ["P", 0.8856, 0.875, 0.3219], ["Ga", 0.0, 0.0, 0.2759], ["In", 0.25, 0.25, 0.2759], ["Ga", 0.0, 0.5, 0.2759], ["In", 0.25, 0.75, 0.2759], ["Ga", 0.5, 0.0, 0.2759], ["In", 0.75, 0.25, 0.2759], ["Ga", 0.5, 0.5, 0.2759], ["In", 0.75, 0.75, 0.2759], ["P", 0.1144, 0.375, 0.2299], ["P", 0.3856, 0.125, 0.2299], ["P", 0.1144, 0.875, 0.2299], ["P", 0.3856, 0.625, 0.2299], ["P", 0.6144, 0.375, 0.2299], ["P", 0.8856, 0.125, 0.2299], ["P", 0.6144, 0.875, 0.2299], ["P", 0.8856, 0.625, 0.2299], ["Ga", 0.0, 0.25, 0.184], ["In", 0.25, 0.0, 0.184], ["Ga", 0.0, 0.75, 0.184], ["In", 0.25, 0.5, 0.184], ["Ga", 0.5, 0.25, 0.184], ["In", 0.75, 0.0, 0.184], ["Ga", 0.5, 0.75, 0.184], ["In", 0.75, 0.5, 0.184], ["P", 0.1144, 0.125, 0.138], ["P", 0.3856, 0.375, 0.138], ["P", 0.1144, 0.625, 0.138], ["P", 0.3856, 0.875, 0.138], ["P", 0.6144, 0.125, 0.138], ["P", 0.8856, 0.375, 0.138], ["P", 0.6144, 0.625, 0.138], ["P", 0.8856, 0.875, 0.138], ["Ga", 0.9977, 0.9993, 0.0912], ["In", 0.254, 0.247, 0.0919], ["Ga", 0.0074, 0.4917, 0.0916], ["In", 0.2528, 0.7443, 0.0914], ["Ga", 0.5034, 0.9986, 0.0931], ["In", 0.7559, 0.2443, 0.0909], ["Ga", 0.4991, 0.501, 0.092], ["In", 0.7539, 0.7464, 0.0916], ["P", 0.1158, 0.362, 0.0438], ["P", 0.3974, 0.1249, 0.0448], ["P", 0.111, 0.8673, 0.0467], ["P", 0.3849, 0.6198, 0.0427], ["P", 0.6153, 0.373, 0.0472], ["P", 0.8851, 0.1188, 0.0415], ["P", 0.6175, 0.8777, 0.048], ["P", 0.8934, 0.617, 0.0452], ["Ga", 0.0259, 0.2154, 0.9955], ["In", 0.2437, 0.0068, 0.0082], ["Ga", 0.9749, 0.7658, 0.0009], ["In", 0.2654, 0.4716, 0.9989], ["Ga", 0.4942, 0.2661, 0.9991], ["In", 0.7519, 0.9844, 0.9957], ["Ga", 0.5176, 0.7437, 0.0036], ["In", 0.7441, 0.504, 0.003], ["Ti", 0.9222, 0.3933, 0.8248], ["O", 0.6297, 0.6431, 0.981], ["O", 0.5632, 0.258, 0.9444], ["O", 0.6836, 0.8128, 0.5248], ["O", 0.2349, 0.7675, 0.5255], ["Ti", 0.1328, 0.6468, 0.5358], ["O", 0.5462, 0.1909, 0.6992], ["O", 0.5396, 0.4106, 0.7682], ["Ti", 0.1979, 0.7855, 0.6389], ["O", 0.2799, 0.9487, 0.9469], ["Ti", 0.5936, 0.4598, 0.7085], ["O", 0.3761, 0.3962, 0.6114], ["Ti", 0.6904, 0.7412, 0.7594], ["O", 0.0834, 0.3834, 0.8546], ["O", 0.9177, 0.7713, 0.8487], ["O", 0.4464, 0.0983, 0.8877], ["O", 0.1021, 0.5335, 0.6908], ["O", 0.9003, 0.2606, 0.8583], ["O", 0.4523, 0.2704, 0.5443], ["O", 0.2255, 0.2809, 0.5271], ["Ti", 0.7677, 0.4746, 0.5194], ["Ti", 0.4609, 0.3697, 0.911], ["Ti", 0.9986, 0.0793, 0.7573], ["Ti", 0.6234, 0.3256, 0.8091], ["O", 0.8247, 0.6423, 0.6514], ["O", 0.9816, 0.4774, 0.6053], ["O", 0.4793, 0.9825, 0.8082], ["O", 0.9516, 0.122, 0.6321], ["O", 0.62, 0.1047, 0.5919], ["O", 0.3824, 0.8961, 0.484], ["O", 0.8682, 0.1937, 0.7443], ["O", 0.4774, 0.8151, 0.9528], ["O", 0.8814, 0.8192, 0.6015], ["O", 0.9399, 0.9985, 0.7039], ["O", 0.2646, 0.713, 0.9332], ["Ti", 0.4588, 0.1329, 0.5655], ["O", 0.1368, 0.1489, 0.8836], ["O", 0.4949, 0.5956, 0.5757], ["Ti", 0.211, 0.2247, 0.7611], ["O", 0.9798, 0.2892, 0.9463], ["Ti", 0.9388, 0.8924, 0.5485], ["O", 0.7198, 0.0168, 0.7485], ["O", 0.7235, 0.3408, 0.7108], ["O", 0.7713, 0.3794, 0.8008], ["N", 0.7267, 0.0779, 0.6679], ["O", 0.0503, 0.6786, 0.77], ["Ti", 0.1545, 0.0118, 0.9121], ["O", 0.6387, 0.6014, 0.8556], ["N", 0.3194, 0.831, 0.6027], ["O", 0.2043, 0.5207, 0.5652], ["O", 0.2644, 0.7924, 0.6916], ["Ti", 0.8861, 0.3456, 0.7262], ["O", 0.1935, 0.1315, 0.6379], ["O", 0.1291, 0.6041, 0.4791], ["O", 0.2841, 0.6021, 0.6432], ["O", 0.027, 0.9261, 0.9049], ["O", 0.8099, 0.0118, 0.5639], ["Ti", 0.5537, 0.0951, 0.6519], ["O", 0.1827, 0.5892, 0.8587], ["O", 0.4943, 0.9529, 0.6619], ["O", 0.7691, 0.5876, 0.5677], ["N", 0.6, 0.0664, 0.4988], ["Ti", 0.798, 0.1231, 0.6116], ["N", 0.226, 0.3963, 0.7791], ["O", 0.0964, 0.1082, 0.4847], ["O", 0.6545, 0.0442, 0.9444], ["O", 0.9576, 0.3283, 0.6774], ["O", 0.0293, 0.2326, 0.5655], ["Ti", 0.6523, 0.9711, 0.544], ["Ti", 0.3408, 0.9038, 0.5458], ["Ti", 0.3457, 0.6533, 0.6975], ["O", 0.0814, 0.6767, 0.6145], ["O", 0.6857, 0.8546, 0.804], ["Ti", 0.6375, 0.0078, 0.8062], ["O", 0.1656, 0.4932, 0.9441], ["N", 0.644, 0.5824, 0.495], ["O", 0.2866, 0.2677, 0.7054], ["Ti", 0.451, 0.5291, 0.6295], ["Ti", 0.6322, 0.6692, 0.5556], ["N", 0.3783, 0.4445, 0.4925], ["Ti", 0.0709, 0.05, 0.6642], ["Ti", 0.599, 0.1334, 0.903], ["O", 0.3047, 0.0652, 0.5486], ["O", 0.0043, 0.9441, 0.7886], ["O", 0.3232, 0.3574, 0.8807], ["O", 0.0662, 0.9796, 0.5557], ["Ti", 0.2849, 0.2581, 0.6483], ["O", 0.3073, 0.1557, 0.7994], ["O", 0.7704, 0.7116, 0.9061], ["O", 0.685, 0.0714, 0.8562], ["O", 0.4337, 0.7606, 0.8651], ["Ti", 0.3693, 0.4708, 0.761], ["Ti", 0.9724, 0.3119, 0.6137], ["O", 0.814, 0.2792, 0.6042], ["O", 0.154, 0.3529, 0.6306], ["Ti", 0.4752, 0.8356, 0.6228], ["Ti", 0.95, 0.7899, 0.7882], ["Ti", 0.1343, 0.5129, 0.6297], ["O", 0.4835, 0.6968, 0.6613], ["O", 0.6764, 0.8097, 0.698], ["Ti", 0.4932, 0.6476, 0.8317], ["N", 0.2787, 0.6039, 0.7497], ["O", 0.9811, 0.4322, 0.7663], ["Ti", 0.2385, 0.4446, 0.8427], ["Ti", 0.362, 0.8275, 0.9146], ["O", 0.7367, 0.4785, 0.9361], ["O", 0.9058, 0.9067, 0.4904], ["O", 0.8952, 0.5211, 0.8585], ["O", 0.6267, 0.1832, 0.7823], ["Ti", 0.6473, 0.596, 0.9224], ["O", 0.069, 0.2008, 0.7879], ["O", 0.9823, 0.7139, 0.5415], ["O", 0.8478, 0.8187, 0.7425], ["N", 0.4331, 0.493, 0.6996], ["O", 0.0953, 0.9069, 0.644], ["Ti", 0.6926, 0.1748, 0.7229], ["O", 0.4203, 0.1681, 0.6232], ["O", 0.8014, 0.6541, 0.7897], ["O", 0.1299, 0.0986, 0.7218], ["O", 0.1211, 0.0993, 0.9712], ["O", 0.668, 0.5965, 0.7203], ["N", 0.8667, 0.8602, 0.9706], ["O", 0.3841, 0.3576, 0.9701], ["Ti", 0.1195, 0.5428, 0.7481], ["Ti", 0.9123, 0.8089, 0.9172], ["O", 0.5692, 0.3069, 0.8649], ["Ti", 0.146, 0.6215, 0.915], ["O", 0.5352, 0.6957, 0.7787], ["Ti", 0.1328, 0.1329, 0.5399], ["Ti", 0.913, 0.6682, 0.6011], ["Ti", 0.0302, 0.2656, 0.8917], ["O", 0.3918, 0.5198, 0.8215], ["O", 0.0136, 0.6981, 0.9426], ["Ti", 0.6737, 0.672, 0.662], ["Ti", 0.3271, 0.397, 0.5458], ["Ti", 0.7887, 0.9391, 0.7041], ["O", 0.6111, 0.5061, 0.6478], ["O", 0.4968, 0.5207, 0.9143], ["O", 0.7147, 0.3303, 0.5189], ["N", 0.496, 0.9252, 0.5658], ["O", 0.9053, 0.475, 0.4933], ["O", 0.6349, 0.7595, 0.6087], ["Ti", 0.365, 0.0491, 0.84], ["O", 0.2688, 0.9446, 0.8683], ["Ti", 0.8046, 0.6478, 0.8494]]}, "definitions": "The barrier for holes is the channel's valence edge less the insulator's, and that for electrons is the insulator's conduction edge less the channel's. By our own rule, the glass's valence edge passes over one filled level for every 20 anions, which in oxides usually puts it 0.2 to 0.7 eV under the highest, and with nitrogen can put it further. Its conduction edge passes over up to as many empty levels that are spread over fewer than ten atoms.", "run_times": ["r²SCAN and HSE06 on the channel's crystal in our DFT code (8 atoms): 85 s on 16 vCPUs (Intel Xeon).", "melt, quench and vibrations of the glass with PET-MAD, 6 runs (105 atoms): 2,280 to 2,873 s each on 4 vCPUs (AMD EPYC).", "r²SCAN relaxation of the glass in our DFT code, 6 runs (105 atoms): 161 to 489 s each on 16 vCPUs (AMD EPYC).", "levels of the glass in our DFT code, once with HSE06 and twice with dielectric-dependent PBE0, 6 runs (105 atoms): 326 to 529 s each on 16 vCPUs (AMD EPYC, Intel Xeon).", "melt and quench of the insulator on the channel with PET-MAD, 10 runs (233 atoms): 961 to 1,650 s each on 16 vCPUs (AMD EPYC).", "r²SCAN relaxation of the stack in our DFT code, 10 runs (233 atoms): 138 to 471 s each on 16 vCPUs (AMD EPYC, Intel Xeon)."]}